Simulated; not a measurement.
{"formula": "Fe2ZrAl", "space_group": "Pmma", "property": "magnetic ground state among collinear orders", "method": {"name": "r²SCAN", "program": "dft", "known_error": "On metals of V to Ni other than oxides and halides in our tests, it told rightly whether a magnet has a net moment or is an antiferromagnet in 82 of 96, made strong magnets' net moments 14% too large on average, and gave moments to 13 of 22 that have no magnetic order. Its competing phases and elements may have used any of our builds. Put on one zero, their energies agreed within 0.13 meV per atom in nine of ten, but about one magnetic run in fifty ended in another state."}, "notes": ["The moments are spins alone, and a site's is that within a sphere whose radius is about 0.4 of its atom's shortest bond.", "A label such as Fe1 counts that element's sites, in the structure's order.", "r²SCAN puts the magnetic metals Cr, Fe and Co too low in energy beside many of their compounds, so one that has been made can seem unstable, most of all where that element is among its competing phases.", "Plain r²SCAN's moments in the antiferromagnetic metals that we tested were about right where the measured ones are large, but 1 to 2 μB too high where those are about 2 μB or less. Plain r²SCAN also gives moments, small or large, to many metals that have no magnetic order."], "caution": "Some of these results are doubtful; see the notes after them.", "structure": {"cell": {"a": 4.801, "b": 3.967, "c": 6.489}, "sites": [["Fe", "2a", 0, 0, 0], ["Fe", "2f", 0.25, 0.5, 0.1135], ["Zr", "2f", 0.25, 0.5, 0.6936], ["Al", "2e", 0.25, 0, 0.3545]], "relaxed_in": "r²SCAN", "starting_structure": "a calculated one from the Alexandria database"}, "values": {"magnetic_order": "antiferromagnetic", "kind_of_order_is_decided_in_this_method": true, "net_moment_μB_per_formula_unit": 0.0, "site_moments_μB": {"Fe1": [2.51, -2.51], "Fe2": [2.29, -2.29], "Zr": [0.32, -0.32], "Al": [0.05, -0.05]}, "list_of_orders": [{"order": "the ground state's order (spins opposed in none of the Fe1–Fe1 pairs at 2.40 Å, none of the Fe1–Fe2 pairs at 2.43 Å, none of the Fe2–Fe2 pairs at 2.83 Å and all at 5.58 Å)", "energy_meV_per_magnetic_atom": -2.8}, {"order": "parallel spins", "energy_meV_per_magnetic_atom": 0}, {"order": "spins opposed in half of the Fe1–Fe1 pairs at 2.40 Å, 1/4 of the Fe1–Fe2 pairs at 2.43 Å, half of the Fe2–Fe2 pairs at 2.83 Å and half at 5.58 Å", "energy_meV_per_magnetic_atom": 145}, {"order": "spins opposed in all of the Fe1–Fe1 pairs at 2.40 Å, half of the Fe1–Fe2 pairs at 2.43 Å, none of the Fe2–Fe2 pairs at 2.83 Å and none at 5.58 Å", "energy_meV_per_magnetic_atom": 247}]}, "ground_state": {"method": "r²SCAN", "program": "dft", "energy_above_hull_meV_per_atom": 72}, "notes_on_the_results": {"notes": ["By their coarse meshes of k-points, the list's energies can be several meV off.", "Spins are parallel out to 4.87 Å, and opposed in all of the Fe2–Fe2 pairs at 5.56 Å and in none of the Fe1–Fe2 pairs at 6.12 Å.", "This is the lowest state found from 26 collinear starts. The list's distances and energies, per Fe, are from rougher runs with fewer k-points, on the structure relaxed from parallel spins. With the two compared states relaxed and with the full k-points, this state lies 4.8 meV per Fe below parallel spins. The list leaves out further states, from +160 up."]}}